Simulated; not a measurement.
{"material": "Two layers of MoS₂, parallel, at −4% biaxial strain", "series": ["Two layers of MoS₂, parallel: the biaxial strain changes"], "method": "Plane-wave PAW DFT in VASP, with static nuclei and a dipole correction, for a free-standing stack. It's relaxed in r²SCAN+rVV10 at 380 eV and 12×12 k-points, and again in each of rev-vdW-DF2, optB86b-vdW and LDA, on that method's own lattice. The lattice is the lone layer's, with the stated strain (positive is tensile). HSE06-D3(BJ) gives single points on the r²SCAN+rVV10 structures, at 350 eV and 9×9 k-points. Levels are generalised Kohn–Sham ones, on the mesh and the lines of symmetry, or for HSE06 on its mesh and at the main method's edges and valleys. Spin–orbit coupling is left out unless it's named, and starts with spin were tried in r²SCAN+rVV10. Each layer's type of structure is assumed, and it may never have been made in that form. The whole upper layer is shifted along the cell's long diagonal, and at each shift only its mean place in the plane is held. Each stacking keeps its symmetry, which in the hollows is threefold. Barriers and stresses are read from a Fourier series through those energies and slopes. Real bilayers switch by moving their walls, so the barrier gives no coercive field. The FFT grids are set by hand, so that compared runs share them, and VASP warns wherever one is under its accurate size.", "definitions": "In the eclipsed stacking the facing anions lie over each other, and the hollow ones are a third and two thirds of the cell's long diagonal from it. A stacking's letters are its planes' sites from the bottom, with capitals for the anions and a space between layers. Two layers are parallel if the sites run the same way from the first plane of each to its second. The binding energy is against the layers alone on the same lattice, per area of one interface, and a spacing is between the facing planes of atoms. The potential's step is the electrostatic potential in the vacuum above less that below, and so is positive where the dipole points up. An electron's vacuum level is that much higher below than above. The polarisation is the dipole per area, which is ε₀ times the step. The moved electrons are those that cross the middle of a gap as the layers are put together.", "known_errors": ["Against measurements, r²SCAN+rVV10's mean absolute error, as a share of their mean, is 16% for the steps of BN's and four dichalcogenides' parallel stacks of 2 to 6 layers (chiefly Wang et al., arXiv:2108.07659, and Cao et al., arXiv:2407.20303; 14 values, mostly too low; 18% in changes between like cases, with 13 of 16 the right way; mark met); 2.8% for a BN bilayer's steps up to 1.7 GPa (arXiv:2609.30491; 5 values, mostly too high; 13% in changes between like cases, with 10 of 10 the right way; mark met); 6% for the splittings at K between the layers of WSe₂ (2 values; 36% in changes between like cases, with 1 of 1 the right way; mark met); 7% for bilayers' shear modes (10 values, mostly too low; 29% in changes between like cases, with 4 of 4 the right way; mark met); 6% for their breathing modes (7 values, mostly too low; 48% in changes between like cases, with 5 of 5 the right way; mark met); 51% for a shear wall's width in WS₂ (Weston et al., arXiv:1911.12664, who don't define it; 1 value, too high; mark missed); 0.3% for hexagonal layers' lattice constants, against their bulk crystals' (11 values, mostly too high; 2.2% in changes between like cases, with 53 of 53 the right way; mark met); 1.6% for the distances between layers' middles, against their bulk crystals' (13 values, mostly too high; 3.4% in changes between like cases, with 67 of 67 the right way; mark met). The marks are our own, and were set beforehand.", "Barriers and binding energies weren't checked against measurements. In an early sample of these bilayers, the bridge's energy differs from the RPA's by 6% (40 cases, and 30% at worst) in r²SCAN+rVV10, and by 77% (40 cases, mostly above, and 124% at worst) in HSE06-D3(BJ). Neither the RPA nor HSE06-D3(BJ) has its own spacings, on which that energy depends steeply.", "The LDA has no long-range dispersion. Its binding energies in an early sample of bilayers differ from r²SCAN+rVV10's by 34% (144 cases, mostly below, and 50% at worst).", "In an early sample, Quantum ESPRESSO differs from VASP by 7% (47 cases, mostly below, and at worst −9.9 against +1.9 mV) in the step, and 11% (56 cases, mostly below, and 18% at worst) in the bridge's energy. Each such percentage is the sum of the differences' sizes over the sum of the values'. A later case can differ by more than the sample's worst.", "A Janus layer's own step differs between the codes through Quantum ESPRESSO's potentials, which were made for PBE. In one MoSSe layer its step is 11% under VASP's with PseudoDojo's and 5% over with SG15's, while harder potentials move VASP's by under 2%.", "Band edges and gaps weren't checked against measurements. These methods' gaps, HSE06's included, are usually under a free layer's quasiparticle gap."], "layers_from_the_bottom": [{"layer": "MoS₂", "structure": "trigonal prismatic (H)", "r²SCAN+rVV10": {"own_lattice_constant_A": 3.171, "strain_percent": -4.0, "size_of_its_own_step_V": 0.0}}], "symmetry": "The two hollow stackings are each other's mirror images, with the same energy and opposite dipoles. So only the first is listed, and the bridge and the eclipsed stacking have no vertical dipole.", "lattice_constant_A": {"r²SCAN+rVV10": 3.044, "rev-vdW-DF2": 3.037, "optB86b-vdW": 3.035, "LDA": 2.996}, "binding_energy_in_the_lower_hollow_meV_per_A2": {"r²SCAN+rVV10": 22.57, "LDA": 12.04}, "stackings": {"first hollow": {"sites": "AbA BcB", "spacing_A": {"r²SCAN+rVV10": 3.173, "rev-vdW-DF2": 3.091, "optB86b-vdW": 3.104, "LDA": 2.975}, "potential's_step_mV": {"r²SCAN+rVV10": -41.4, "rev-vdW-DF2": -46.9, "optB86b-vdW": -44.8, "LDA": -62.8, "HSE06-D3(BJ)": -37.7}, "upward_force_left_on_the_upper_layer_eV_per_A_per_cell": {"HSE06-D3(BJ)": -0.129}, "electrons_moved_up_1e12_per_cm2": {"r²SCAN+rVV10": [1.24]}, "rise_of_the_mean_potential_at_the_atoms_between_the_layers_mV": {"r²SCAN+rVV10": -39.5, "rev-vdW-DF2": -44.7, "rev-vdW-DF2 with spin–orbit coupling": -44.6, "optB86b-vdW": -42.2, "LDA": -58.9, "HSE06": -36.3}, "shear_mode_of_rigid_layers_per_cm": {"r²SCAN+rVV10": 19.9, "rev-vdW-DF2": 21.2, "optB86b-vdW": 20.8, "LDA": 24.1}, "breathing_mode_of_rigid_layers_per_cm": {"r²SCAN+rVV10": 35.1, "rev-vdW-DF2": 35.8, "optB86b-vdW": 35.4, "LDA": 35.1}, "gap_eV": {"r²SCAN+rVV10": 1.675, "rev-vdW-DF2": 1.439, "rev-vdW-DF2 with spin–orbit coupling": 1.347, "optB86b-vdW": 1.447, "LDA": 1.407, "HSE06": 2.107}, "valence_and_conduction_edges_against_the_vacuum_above_eV": {"r²SCAN+rVV10": [-6.022, -4.347], "rev-vdW-DF2": [-5.99, -4.551], "rev-vdW-DF2 with spin–orbit coupling": [-5.923, -4.576], "optB86b-vdW": [-5.94, -4.493], "LDA": [-5.998, -4.591], "HSE06": [-6.209, -4.102]}, "their_places": {"r²SCAN+rVV10": ["K, with 0% and 100% on the layers from the bottom", "0.54 of the way from Γ to K, with 56% and 44% on the layers from the bottom"], "rev-vdW-DF2 with spin–orbit coupling": ["K, with 1% and 99% on the layers from the bottom", "0.54 of the way from Γ to K, with 57% and 43% on the layers from the bottom"], "HSE06": ["K, with 0% and 100% on the layers from the bottom", "0.54 of the way from Γ to K, with 55% and 45% on the layers from the bottom"]}, "splitting_of_the_top_two_filled_levels_at_K_meV": {"r²SCAN+rVV10": 44.0, "rev-vdW-DF2": 51.0, "rev-vdW-DF2 with spin–orbit coupling": 51.0, "optB86b-vdW": 48.0, "LDA": 68.0, "HSE06": 41.0}}, "bridge": {"sites": "midway between the hollows", "energy_over_the_first_hollow_meV_per_cell": {"r²SCAN+rVV10": 12.14, "LDA": 15.8, "HSE06-D3(BJ)": 21.62}, "spacing_A": {"r²SCAN+rVV10": 3.264, "LDA": 3.12}, "upward_force_left_on_the_upper_layer_eV_per_A_per_cell": {"HSE06-D3(BJ)": -0.119}}, "eclipsed": {"sites": "AbA AbA", "energy_over_the_first_hollow_meV_per_cell": {"r²SCAN+rVV10": 59.17, "optB86b-vdW": 58.4, "LDA": 57.26, "HSE06-D3(BJ)": 105.24}, "spacing_A": {"r²SCAN+rVV10": 3.705, "rev-vdW-DF2": 3.636, "optB86b-vdW": 3.643, "LDA": 3.673}, "upward_force_left_on_the_upper_layer_eV_per_A_per_cell": {"HSE06-D3(BJ)": -0.097}}}, "sliding_between_the_hollows": {"change_in_the_step_from_the_first_to_the_second_mV": {"r²SCAN+rVV10": 82.8, "rev-vdW-DF2": 93.8, "optB86b-vdW": 89.6, "LDA": 125.6, "HSE06-D3(BJ)": 75.4}, "half_the_change_in_polarisation_pC_per_m": {"r²SCAN+rVV10": 0.366, "rev-vdW-DF2": 0.415, "optB86b-vdW": 0.397, "LDA": 0.556, "HSE06-D3(BJ)": 0.334}, "methods_agree_on_that_change's_sign": "yes", "barrier_from_the_lower_hollow_meV_per_cell": {"r²SCAN+rVV10": 12.14, "LDA": 15.8}, "barrier_from_the_lower_hollow_meV_per_A2": {"r²SCAN+rVV10": 1.512, "LDA": 2.033}, "largest_shear_stress_out_of_the_lower_hollow_MPa": {"r²SCAN+rVV10": 434.0, "optB86b-vdW": 463.0, "LDA": 603.0}}, "lone_wall_between_opposite_domains": {"model": "These are worked out from each method's sliding curve and the layer's stiffness, by the continuum Frenkel–Kontorova model of two flat sheets that share the strain, and not from a cell with a wall in it. A shear wall runs along the slip, and a tensile one across it. The width is the slip over its steepest gradient.", "layer's_C11_and_C12_N_per_m": {"r²SCAN+rVV10": [191.5, 44.3], "rev-vdW-DF2": [184.8, 40.1], "optB86b-vdW": [185.7, 40.3], "LDA": [195.9, 40.7]}, "shear_wall's_energy_eV_per_nm": {"r²SCAN+rVV10": 0.977, "rev-vdW-DF2": 1.025, "optB86b-vdW": 0.999, "LDA": 1.16}, "shear_wall's_width_nm": {"r²SCAN+rVV10": 4.85, "rev-vdW-DF2": 4.53, "optB86b-vdW": 4.66, "LDA": 4.22}, "tensile_wall's_energy_eV_per_nm": {"r²SCAN+rVV10": 1.575, "rev-vdW-DF2": 1.637, "optB86b-vdW": 1.597, "LDA": 1.844}, "tensile_wall's_width_nm": {"r²SCAN+rVV10": 7.81, "rev-vdW-DF2": 7.24, "optB86b-vdW": 7.45, "LDA": 6.71}}, "r²SCAN+rVV10_along_the_long_diagonal": {"shift_from_the_eclipsed_stacking_A": [0.0, 0.879, 1.758, 2.197, 2.636], "energy_meV_per_cell": [59.17, 36.53, 0.0, 6.88, 12.14], "spacing_A": [3.705, 3.478, 3.173, 3.223, 3.264], "potential's_step_mV": [0.0, -6.9, -41.4, -26.6, 0.0]}, "r²SCAN+rVV10_structure_in_the_first_hollow": {"cell_A": [[2.6365, -1.5222, 0.0], [2.6365, 1.5222, 0.0], [0.0, 0.0, 24.0]], "fractional_positions": {"S": "0.0000 0.0000 0.3003; 0.0000 0.0000 0.4339; 0.3333 0.3333 0.5661; 0.3333 0.3333 0.6997", "Mo": "0.3333 0.3333 0.3671; 0.6667 0.6667 0.6329"}}, "run_times": ["r²SCAN+rVV10 relaxation in VASP, 8 runs (3 to 6 atoms): 49 to 224 s each on 8 vCPUs (AMD EPYC, Intel Xeon).", "r²SCAN+rVV10 relaxation in VASP, 4 runs (6 atoms): 159 to 293 s each on 16 vCPUs (AMD EPYC).", "r²SCAN+rVV10 single point and bands in VASP (6 atoms): 125 s on 16 vCPUs (AMD EPYC).", "r²SCAN+rVV10 single points in VASP (6 atoms): 461 s on 8 vCPUs (AMD EPYC).", "rev-vdW-DF2 relaxation in VASP, 10 runs (3 to 6 atoms): 42 to 395 s each on 8 vCPUs (AMD EPYC, Intel Xeon).", "rev-vdW-DF2 single point and bands in VASP (6 atoms): 120 s on 8 vCPUs (AMD EPYC).", "rev-vdW-DF2 single point and bands with spin–orbit coupling in VASP (6 atoms): 218 s on 16 vCPUs (AMD EPYC).", "rev-vdW-DF2 single points in VASP (6 atoms): 192 s on 8 vCPUs (AMD EPYC).", "optB86b-vdW relaxation in VASP, 10 runs (3 to 6 atoms): 36 to 173 s each on 8 vCPUs (AMD EPYC, Intel Xeon).", "optB86b-vdW single point and bands in VASP (6 atoms): 91 s on 8 vCPUs (AMD EPYC).", "optB86b-vdW single points in VASP (6 atoms): 146 s on 8 vCPUs (AMD EPYC).", "LDA relaxation in VASP, 10 runs (3 to 6 atoms): 17 to 442 s each on 8 vCPUs (AMD EPYC, Intel Xeon).", "LDA single point and bands in VASP (6 atoms): 99 s on 8 vCPUs (AMD EPYC).", "LDA single points in VASP (6 atoms): 115 s on 8 vCPUs (AMD EPYC).", "HSE06-D3(BJ) single point in VASP, 3 runs (6 atoms): 329 to 820 s each on 32 vCPUs (AMD EPYC, Intel Xeon).", "r²SCAN+rVV10 single points with spin in VASP (6 atoms): 396 s on 8 vCPUs (AMD EPYC).", "r²SCAN+rVV10 single points of the layers, together and alone, in VASP (6 atoms): 252 s on 8 vCPUs (AMD EPYC)."]}